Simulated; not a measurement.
{"formula": "LaRh", "space_group": "Cmcm", "property": "relaxed structure and ground state", "method": {"name": "B3LYP", "program": "dft", "in_general": "The crystal is relaxed with density functional theory in a plane-wave PAW code, using B3LYP, a hybrid functional that was fitted to molecules, with a fifth of exact exchange, with spin. DFT starts from a learned potential's guess (PET-MAD or PET-OMat) where that lies near the starting structure, and from the starting structure too where the guess goes far. A few collinear magnetic orders are tried wherever a moment survives, and the relaxation keeps the starting symmetry unless such an order lowers it. All this is at 0 K, for perfectly ordered crystals, without zero-point energy, spin–orbit coupling, a Hubbard U or long-range dispersion forces. Here r²SCAN relaxes each crystal first and searches its magnetic orders. B3LYP then relaxes it again on a coarser k-mesh, and its energy is corrected to the usual mesh by the change that r²SCAN shows between the two. In HSE06, where we tested it, that leaves an error of about 2 meV per atom in an insulator, and up to 20 in a metal. Where both functionals give a crystal no moments and a gap of over 0.15 eV, and r²SCAN shows that the coarser mesh displaces its structure, that is corrected in the same way."}, "notes": ["B3LYP began from r²SCAN's result, and ran on a coarser k-mesh. Its energy is corrected to the usual mesh by the change that r²SCAN shows between the two, which in a metal leaves it uncertain by 5 to 20 meV per atom."], "structure": {"cell": {"a": 4.034, "b": 11.504, "c": 4.295}, "sites": [["La", "4c", 0, 0.1386, 0.25], ["Rh", "4c", 0, 0.4078, 0.25]], "relaxed_in": "B3LYP", "starting_structure": "a calculated one from the Materials Project", "before_relaxation": {"space_group": "Cmcm", "cell": {"a": 3.965, "b": 11.485, "c": 4.148}, "sites": [["La", "4c", 0, 0.1386, 0.25], ["Rh", "4c", 0, 0.4116, 0.25]]}}, "values": {"volume_Å3_per_atom": 24.92, "density_g_per_cm3": 8.06, "formation_energy_eV_per_atom": -1.057, "band_gap_eV": 0.0, "magnetic_order": "none"}, "notes_on_the_results": {"notes": ["Relaxed LaRh: space group Cmcm, 4 atoms in the primitive cell, 24.92 Å³ per atom, 8.06 g/cm³", "Neighbours: La has 7 Rh (4 at 2.99, 1 at 3.10 and 2 at 3.33 Å) and 8 La (2 at 3.84, 4 at 3.91 and 2 at 4.03 Å). Rh has 7 La (4 at 2.99, 1 at 3.10 and 2 at 3.33 Å) and 2 Rh at 3.02 Å.", "Formation energy: −1.057 eV per atom, from double hcp La (space group P6_3/mmc) and fcc Rh (space group Fm-3m).", "Magnetism: no moments. No lower state with moments came from a search in r²SCAN, or from a start with high spins in B3LYP.", "r²SCAN had relaxed the crystal to 23.62 Å³ per atom.", "Band gap (B3LYP): none, so it is a metal."]}, "run_times": {"this_calculation": ["r²SCAN single point, 6 runs (4 atoms): from 5 s (324 k-points, light settings) to 15 s (2,112 k-points) on 4 vCPUs (AMD EPYC), summing to 53 s.", "r²SCAN relaxation (4 atoms, 400 k-points, 7 steps): 17 s on 4 vCPUs (AMD EPYC).", "r²SCAN relaxation (4 atoms, 2,304 k-points, 6 steps): 17 s on 16 vCPUs (AMD EPYC).", "B3LYP single point, 3 runs (4 atoms, 288 k-points): from 74 s to 2.4 min (spin-polarised) on 16 vCPUs (AMD EPYC), summing to 5.5 min.", "B3LYP relaxation (4 atoms, 288 k-points, 8 steps): 7.9 min on 16 vCPUs (AMD EPYC).", "Together these used 3.7 vCPU-hours."]}}